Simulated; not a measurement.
{"formula": "CaRuRh2Ga4", "space_group": "R-3m", "property": "electric field gradients and quadrupole couplings", "method": {"name": "r²SCAN", "program": "dft", "known_error": "In our tests on 74 crystals, 83 quadrupole couplings of various elements lay typically 10% from the measured ones, and within 25% four times in five, though small ones can be far off."}, "notes": ["The gradients are for atoms at rest. Vzz is the tensor's principal value of largest size. A coupling is the size of eQVzz/h, for the isotope's tabulated quadrupole moment Q (Stone, IAEA, INDC(NDS)-0833, 2021). A site's number counts its element's sites in the structure's order."], "caution": "Some of these results are doubtful; see the notes after them.", "values": {"sites": {"Ca": {"Vzz_1e21_V_per_m2": -0.27, "asymmetry": 0.0, "isotope": "43Ca", "quadrupole_coupling_size_MHz": 0.27, "highest_NQR_line_MHz": 0.058}, "Ru": {"Vzz_1e21_V_per_m2": -2.64, "asymmetry": 0.0, "isotope": "101Ru", "quadrupole_coupling_size_MHz": 29.3, "highest_NQR_line_MHz": 8.8}, "Rh": {"Vzz_1e21_V_per_m2": -1.81, "asymmetry": 0.0}, "Ga1": {"Vzz_1e21_V_per_m2": 6.18, "asymmetry": 0.0, "Vzz_axis": "along c (towards a neighbouring Rh)", "isotope": "69Ga", "quadrupole_coupling_size_MHz": 25.5, "highest_NQR_line_MHz": 12.8}, "Ga2": {"Vzz_1e21_V_per_m2": 3.27, "asymmetry": 0.0, "Vzz_axis": "along c (towards a neighbouring Ru)", "isotope": "69Ga", "quadrupole_coupling_size_MHz": 13.5, "highest_NQR_line_MHz": 6.75}}}, "structure": {"cell": {"a": 4.172, "c": 26.767}, "sites": [["Ca", "3a", 0, 0, 0], ["Ru", "3b", 0, 0, 0.5], ["Rh", "6c", 0, 0, 0.2361], ["Ga", "6c", 0, 0, 0.1337], ["Ga", "6c", 0, 0, 0.4054]], "relaxed_in": "r²SCAN", "starting_structure": "a calculated one from the Alexandria database"}, "ground_state": {"method": "r²SCAN", "program": "dft", "energy_above_hull_meV_per_atom": 46, "magnetic_order": "none"}, "notes_on_the_results": {"notes": ["By Löwdin's projections, Ga1's p orbital along the axis of Vzz holds 0.65 electrons, and the two across it 0.73 each on average; Ga2's p orbital along the axis of Vzz holds 0.74 electrons, and the two across it 0.75 each on average. These counts move charge from anions to cations, so they compare only between sites with like neighbours, and to about 0.03 electron. In our tests an imbalance of under 0.2 electron followed the gradient poorly.", "At Ca, Ru and Rh, a coarser mesh of k-points may change the gradient by up to a quarter, or by 0.04 × 10²¹ V/m² where it is small."]}, "run_times": {"this_property": ["r²SCAN single point with electric field gradients (8 atoms, 3,267 k-points): 16 s on 16 vCPUs (AMD EPYC).", "r²SCAN single point with electric field gradients (8 atoms, 1,350 k-points): 29 s on 4 vCPUs (AMD EPYC).", "r²SCAN single point (8 atoms, 722 k-points): 22 s on 4 vCPUs (AMD EPYC).", "Together these used 7.7 vCPU-minutes."]}}